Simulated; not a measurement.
{"film": "Cu", "face": "Cu(111)", "precursor": "[Cu(Me-amd)]2", "co_reactants": ["NH3", "H2"], "abbreviations": {"HMe-amd": "N,N'-dimethylacetamidine, C4H10N2", "Me-amd": "N,N'-dimethylacetamidinate, C4H9N2"}, "about": "A calculated cycle of thermal atomic layer deposition (ALD), in growth on one face of the film itself, so it says nothing of nucleation on another material. Its values are calculated, and use a measurement only where they say so. The precursor and the process may never have been tried, and volatility wasn't calculated. * marks an adsorbed species, (g) a gas and (s) a solid. Formulas show which atoms are joined, and no multiple bonds.", "caveat": "In rev-vdW-DF2's tests of this slab with Cl, CO and an adatom, a finer k-mesh than the energies' moved an energy of adsorption by up to 0.02 eV (1.4%), a wider cell (where the site was the same) by 0.03 eV (2.2%), and more held layers by 0.04 eV (3.0%), where the percentages are of those energies' mean size.", "series": ["Thermal ALD on Cu(111) with NH3 and then H2, in which the metal's precursor changes", "Thermal ALD on Cu(111) from [Cu(Me-amd)]2, in which the co-reactant changes", "Thermal ALD from [Cu(Me-amd)]2 and NH3 and then H2, in which the film or its face changes"], "conditions": "[Cu(Me-amd)]2 at 10 Pa for 2 s, then NH3 at 100 Pa for 10 s, then H2 at 100 Pa for 10 s, each followed by 5 s in vacuum. Single Cu(Me-amd) units are in equilibrium with larger molecules, which are taken to land as such units with no barrier.", "method": {"slab": "The slab was cut from the crystal at rev-vdW-DF2's lattice (a = 3.608 Å), and is 6.2 Å thick, with its lowest 50% of atoms held.", "dft": "Plane-wave PAW DFT in our DFT code. Each adsorbed fragment and each step was calculated alone on a slab about 11 to 14 Å wide. Learned potentials proposed poses and paths, and rev-vdW-DF2 gave the structures and the adsorbates' harmonic vibrations. r²SCAN+rVV10, optB88-vdW and RPBE are single points on those. optB88-vdW is close kin to rev-vdW-DF2, so their agreement shows little. RPBE has no dispersion, and can leave a molecule unbound on those structures, which acts as a false barrier to its landing, so its kinetics means little for bulky precursors.", "network": "The steps were listed by rule: the loss of each ligand, the scissions of small fragments, chosen transfers of H and of ligands, and the ways to volatile products. A step outside that list may be faster. A metal complex or silane that any of our cycles doses is taken only in the pose in which it lands, even where a step makes it on the face. Some have a form that is lower by 0.2 to about 2 eV, so such a step can be far too slow. A larger ligand breaks down only by the one or two routes that a rough search with the learned potential PET-MAD found easiest, and takes H in one order. That choice matters: for one Ru precursor, adding other cycles' carbon fragments cut the growth 7 to 600 times, and the precursor's own deposition thousands of times.", "rates": "Harmonic transition-state theory, on the adsorbates' own modes less a saddle's lowest, with those under 50 cm⁻¹ raised to that, and ideal gases with their full entropy. There's no tunnelling, and equivalent paths count once. Diffusion and a molecule's landing in its adsorbed state are assumed to have no barrier. An atom joins or leaves a solid, with no barrier, as a bare adatom. On a flat face a lone one usually lies well above the solid, so the last ligand may leave more easily at a real step or island. A metal atom can also do so with one of the face's O, as at a kink, and in a further run with one halogen. Either can give etching, which may or may not be real. Where DFT's layers of a compound film's own elements, or of Al or Zn, gather into islands, atoms also pass straight between those and the solids, which can speed etching as well as growth, though a step's values are a lone adatom's. Other atoms first have to leave theirs.", "simulation": "Our own mean-field rate equations, with 15 sites a nm² and nothing fitted to measurements, ran from the clean face for up to 100 cycles. Residues can go on building up for thousands, so even a growth that isn't marked as still changing may later fall, or stop. By-products never return, one with a metal, Si or B but no C or H leaves no faster than its vapour pressure in that functional allows (where it isn't also a reactant, and the calculated solids and 100 Pa of O2 can make it up; RPBE's is often many powers of ten above the others', and can give false etching), and the face keeps its structure. In a cycle, residues stay on top and block the face, and a solid that their chemical potentials favour is only noted. The precursor was also run by itself, on the steps that all its cycles on this face share, and once more with its metal's carbides, nitrides, oxides and phosphides free to grow and one atomic layer of the film within reach. Any carbon of its own can also become graphite, with no barrier, in a third such run, and in no other. In those three its own O, and its N except on a nitride, are crowded as its other fragments are. No other solid has a surface of its own, so the model can miss the growth of an oxide that ends a real window. The cycles ended sooner only where they repeated exactly, or were very slow to integrate. Any others are marked as still changing if their deposit varied by over 5% plus 0.005 atoms a nm² in the last 30, unless they swing. A swing's mean can depend on the time steps. Bare foreign adatoms that are under 1e-20 a site name no solid, unless the face also holds islands of them, or bare carbon chains.", "crowding": "A fragment's binding weakens as in DFT's layers of it, or of one with the same two or more atoms other than H, and steeply beyond the densest, which a small cell can make too sharp for a large ligand. Any other, and NH3, is raised by the layer's spreading pressure times its van der Waals footprint, and if it's volatile by at most its binding. Any attraction in DFT's layers is left out, unless single atoms gather into islands. A gas with a calculated vapour pressure counts as volatile above 1e-4 Pa, a sharp switch that can itself start or stop the growth. Only this cycle's own layers lend their curves, so another cycle on this face may crowd the same fragment differently. A molecule that may lie on top of the layer takes almost no room, so one that evaporates slowly can pile up past a layer. A metal complex's saddle is raised as its reactants are, and any other by the mean of its two sides. There are no hydrogen bonds between unlike species, so NH3 and H2O are hindered too much. In 5678 of our rev-vdW-DF2 calculations of a fragment or a saddle in a layer of another, made after this rule was chosen, the mean rise was 0.52 eV, and 0.80 eV by this rule, whose mean error was 0.50 eV (77% of the rises' mean size). 40% of those layers were of O, CO, Cl or F, and 75% on pure metals. A full layer can jam, since a step's products need their whole size in it, which can give a false lack of growth. Growth can be very sensitive to those sizes: making one residue 7% smaller cut one cycle's a hundredfold, and giving fragments that differ only in H their own sizes, in place of one, moved some onsets by over 200 K, in several functionals alike. The model also assumes that H crowds only H, that bare metal atoms crowd only each other, that a co-reactant's own O, N, halogen, Si, B, Al or Zn species crowd only each other (but for O beside a halide or oxide precursor), and that all the rest crowd each other. In DFT's layers those groups do crowd each other. The assumption stands in for a real layer's defects and for reactions on top of it, so the groups' amounts can add up to more than a real face holds. One further run has a single group. Where a layer was calculated in two cells, and its lone fragment binds more strongly in the wider one than in the narrower, that gain is left out, as is any smaller repulsion."}, "checks_against_measurements": ["This model missed our pass mark against published processes (70% of each outcome right, and temperatures within 50 K, better than guessing their median and 75% in order). So did an earlier version, whose cases guided its changes. It ran at its own doses, on flat faces, and is fitted to no case, but wasn't built blind to any. Growth counted, self-limited or not, at any temperature that the paper tried, unless one foreign solid stayed favoured. The figures are rev-vdW-DF2's. Its new cases are too few for a pass. Of 6 processes that grew the metal, it grew it in 3, but all of those are just old cases with one more dose. In 6 that grew an oxide or a nitride, it grew no metal, but nothing else either. For 7 precursors, its temperatures of decomposition were a mean 219 K from the published ones (42% of the absolute temperature; +162 K with its sign), or 120 K (23%; +40 K) if their carbon can become graphite, against 85 K for guessing their median. Many of the published ones are only upper bounds, and one is disputed. On the old cases, which are no test of the changes, it grew the metal in 19 of the 24 that did (RPBE in 4, and rev-vdW-DF2 in 2 if every adsorbate crowds every other), and wrongly in 3 of the 11 that didn't. It was off by 78 K (16%; +58 K) in 18 lowest reported temperatures of growth, against 47 K for guessing, and by 267 K (50%; +255 K) in 8 of decomposition, or 126 K (24%; +37 K) with graphite, against 86 K. Temperatures outside 50 to 650 °C count as those ends, and without graphite 9 of the 15 precursors didn't decompose below 650 °C. Most of the processes that grew the metal burn the ligands of Ru, Rh or Ir, and none confirms the model's growth from a chloride, or of a silicide or an aluminide.", "The model also missed our pass mark on published processes for Co, Cu, Ni, Pt, W and four nitrides, with no silicide or aluminide among them. They were listed beforehand, but the model was then changed after runs on closely related cycles, and a few weren't calculated. In rev-vdW-DF2 it grew the metal in 13 of 15 that did (7 if every adsorbate crowds every other, and 4 in RPBE), though two of those were only a Cu precursor's own decomposition. The count stayed at 13 until more of nitrogen's steps were added, which made it 14, but that came after these results had been seen, so the gain is no test. It grew the metal in just 2 of 12 more that had been set aside as poorer tests. It grew a conducting nitride in 2 of 10 that did, and only from 450 °C. Of 28 that gave an oxide, another nitride or nothing, it wrongly grew the conductor in 11 (4 with that crowding), and nothing in 14. With O₂ or O₃ as the only co-reactant, all 12 processes of Co, Cu, Ni and W really gave oxides, but it gave the metal in 7. It was off by a mean 122 K (23% of the absolute temperature; +89 K with its sign) in 11 lowest reported temperatures of growth, most of all on the nitrides, against 79 K for guessing their median. In 11 temperatures of decomposition, many only bounds and none on Cu or Ni, it was off by 264 K (51%; +264 K), or 135 K (26%; +84 K) with graphite, against 66 K. Those figures count as 650 °C the 2 that didn't grow below that, and the 7 that didn't decompose (1 with graphite).", "Against the tabulated enthalpies of 26 whole reactions of 12 precursors (halides, carbonyls and RuO₄), for each molecule of precursor, the mean absolute error was 1.57 eV (47% of the mean size) in rev-vdW-DF2, 1.59 (47%) in r²SCAN+rVV10, 1.94 (57%) in optB88-vdW and 1.76 (52%) in RPBE. Every one was too far uphill in every method, so the methods' spread doesn't show this error. VASP repeated three of them in all but RPBE, and was a further 0.05 to 0.36 eV uphill (2% to 13% of the error). In rev-vdW-DF2, 93 differences between them of over 0.3 eV (5.1 on average) were 15% off, and 95% had the right sign. So rev-vdW-DF2 missed our pass mark (0.5 eV and 15%). For 3 that burn two precursors' ligands, the mean absolute error was 5.53 eV (8.9% of the mean size) in rev-vdW-DF2, 4.46 (7.1%) in r²SCAN+rVV10, 5.67 (9.1%) in optB88-vdW and 4.88 (7.8%) in RPBE. So rev-vdW-DF2 missed our pass mark (the same).", "Against 15 barriers of small molecules on Ru, Rh, Ir and NiAl, derived from measurements (three are those of functionals that match molecular beams, one of them RPBE), the mean absolute error was 0.41 eV (46% of the mean size) in rev-vdW-DF2, 0.50 (55%) in r²SCAN+rVV10, 0.35 (39%) in optB88-vdW and 0.16 (18%) in RPBE. On average rev-vdW-DF2 put the 7 from the gas 0.56 eV (77%) too low, the 5 splittings on the surface 0.29 eV (31%) too low and the 3 recombinations 0.28 eV (22%) too high. In rev-vdW-DF2, 29 differences between them of over 0.2 eV (0.87 on average) were 58% off, and 86% had the right sign. So rev-vdW-DF2 missed our pass mark (0.2 eV and 25%, with differences under 50% off and 85% right in sign). RPBE met it. Trends between faces are barely tested. No measured case had a halogen, a precursor or a large ligand, or was on Mo or a silicide.", "Against 9 binding energies of H, O and small molecules on Ru, Rh and Ir, derived from measurements, the mean absolute error was 0.33 eV (29% of the mean size) in rev-vdW-DF2, 0.49 (43%) in r²SCAN+rVV10, 0.33 (29%) in optB88-vdW and 0.29 (25%) in RPBE. In rev-vdW-DF2, all of them were too strong. RPBE's error is mostly that of NH₃ and two alkanes, which it binds too weakly or not at all. In rev-vdW-DF2, 7 differences between them of over 0.2 eV (0.61 on average) were 25% off, and 100% had the right sign. So rev-vdW-DF2 missed our pass mark (0.2 eV and 25%, with differences under 50% off and 85% right in sign). Trends between faces are barely tested. No measured case had a halogen, a precursor or a large ligand, or was on Mo or a compound."], "this_network": {"fragments": 54, "steps": {"with a saddle": 90, "with an estimated top": 1}, "layers": 12}, "how_steps_are_given": "Each functional's list is the reaction energy and the barrier (electronic, in eV), and log10 of the rate constant per second at 200, 300 and 400 °C. All are for the bare face, and count from reactants that lie apart, so crowding changes them. A rate is the constant times each reactant's coverage, and a landing's is for one site at its dose's pressure. The bonds and the prefactor are rev-vdW-DF2's, and the prefactor goes with the electronic barrier at 300 °C. The lists of fastest steps rank only scissions, chosen transfers and desorption, and not additions or most other reverse steps, which may be faster.", "cycle": {"simulation": "rev-vdW-DF2's at 100 °C", "outcome": "self-limited growth", "its last cycle's balance for each Cu atom, to two figures, without traces but with side reactions, which an endless supply of gas can make huge": "0.5 [Cu(Me-amd)]2(g) + 0.43 H2(g) → Cu(s) + 0.93 HMe-amd(g) + 0.069 CH3NC(CH3)NCH2(g)", "route": "One closed route along that cycle's net flows, for one unit of Cu. Others run beside it, so its net reaction needn't be the balance. On balance this route takes up no NH3.", "net": {"reaction": "1/2 [Cu(Me-amd)]2(g) + 1/2 H2(g) → Cu(s) + HMe-amd(g)", "electronic energy, and free energy at 200, 300 and 400 °C with each gas at 1 bar, in eV": {"rev-vdW-DF2": [-0.7, -0.76, -0.79, -0.82], "r²SCAN+rVV10": [-0.88, -0.94, -0.98, -1.01], "optB88-vdW": [-0.63, -0.69, -0.72, -0.75], "RPBE": [-0.69, -0.76, -0.79, -0.82]}, "agreement": "The functionals agree on the sign at 300 °C, where they differ by up to 0.26 eV, or 32% of its mean size.", "by_other_methods": {"about": "Enthalpy at 298 K, partly from measurement. The gases and the solid's free atoms are in each method, in Gaussians, with rev-vdW-DF2's vibrations. The atoms condense by their elements' measured enthalpies of sublimation (CRC Handbook, 2000), and a compound forms from its elements in rev-vdW-DF2. It has no spin–orbit coupling, whose lowering of a heavy atom would put deposition further downhill. No rate or simulation uses it. Against the tabulated enthalpies of 12 reductions of gaseous halides and oxides by H₂, the mean absolute error was 0.46 eV (20% of the mean size) in ωB97M-V, 0.55 (23%) in ωB97M(2) and 0.35 (15%) in CCSD(T). So ωB97M-V missed our pass mark (0.5 eV and 15%). On the 26 reactions by which the slabs' methods were checked, the mean absolute error was 0.72 eV (21% of the mean size) in ωB97M-V, 0.85 (25%) in ωB97M(2) and 0.32 (9.4%) in CCSD(T). On the 3 that burn ligands, the mean absolute error was 1.68 eV (2.7% of the mean size) in ωB97M-V, 1.68 (2.7%) in ωB97M(2) and 0.32 (2.1%) in CCSD(T) (on the 1 that gave a value). No scored case had Rh or Ir.", "enthalpy_at_25_°C_eV": {"CCSD(T)": -0.18, "ωB97M-V": -0.65, "ωB97M(2)": -0.28}}}, "doses": [{"dose": "[Cu(Me-amd)]2", "sum": "1/2 [Cu(Me-amd)]2(g) → Cu(s) + Me-amd*", "steps": [{"step": "[Cu(Me-amd)]2(g) → 2 Cu(Me-amd)*", "times": "1/2", "rev-vdW-DF2": [-1.47, 0.0, 3.7, 3.6, 3.6], "r²SCAN+rVV10": [-2.26, 0.0, 3.7, 3.6, 3.6], "optB88-vdW": [-1.63, 0.0, 3.7, 3.6, 3.6], "RPBE": [0.97, 0.97, -12.7, -10.7, -9.3]}, {"step": "Cu(Me-amd)* → Cu* + Me-amd*", "rev-vdW-DF2": [0.08, 0.15, 11.3, 11.5, 11.7], "r²SCAN+rVV10": [0.14, 0.2, 10.7, 11.0, 11.3], "optB88-vdW": [0.07, 0.13, 11.4, 11.6, 11.8], "RPBE": [-0.04, 0.13, 11.5, 11.7, 11.9], "bonds_at_the_saddle": "Cu–N 2.87 Å", "log10_prefactor": 12.8}, {"step": "Cu* → Cu(s)", "reaction_energy_eV": {"rev-vdW-DF2": -0.81, "r²SCAN+rVV10": -0.97, "optB88-vdW": -0.76, "RPBE": -0.7}}]}, {"dose": "H2", "sum": "Me-amd* + 1/2 H2(g) → HMe-amd(g)", "steps": [{"step": "H2(g) → H2*", "times": "1/2", "rev-vdW-DF2": [-0.04, 0.0, 5.8, 5.7, 5.7], "r²SCAN+rVV10": [-0.05, 0.0, 5.8, 5.7, 5.7], "optB88-vdW": [-0.05, 0.0, 5.8, 5.7, 5.7], "RPBE": [0.02, 0.02, 5.8, 5.7, 5.7]}, {"step": "H2* → 2 H*", "times": "1/2", "rev-vdW-DF2": [-0.37, 0.55, 4.8, 5.6, 6.2], "r²SCAN+rVV10": [-0.67, 0.33, 7.1, 7.5, 7.7], "optB88-vdW": [-0.27, 0.67, 3.5, 4.6, 5.3], "RPBE": [-0.19, 0.75, 2.7, 3.9, 4.7], "bonds_at_the_saddle": "H–H 1.00 Å", "log10_prefactor": 10.4}, {"step": "Me-amd* + H* → HMe-amd*", "rev-vdW-DF2": [-0.02, 0.79, 5.1, 6.5, 7.5], "r²SCAN+rVV10": [0.19, 0.92, 3.7, 5.3, 6.5], "optB88-vdW": [-0.05, 0.83, 4.6, 6.1, 7.2], "RPBE": [-0.26, 0.82, 4.7, 6.2, 7.3], "bonds_at_the_saddle": "N–H 1.51 Å", "log10_prefactor": 13.4}, {"step": "HMe-amd* → HMe-amd(g)", "rev-vdW-DF2": [1.0, 1.0, 7.5, 9.1, 10.3], "r²SCAN+rVV10": [1.24, 1.24, 4.8, 7.0, 8.4], "optB88-vdW": [1.09, 1.09, 6.5, 8.3, 9.6], "RPBE": [-0.1, 0.0, 13.0, 13.1, 13.1], "log10_prefactor": 17.9}]}]}, "competing_reactions": {"fastest_steps_of_each_reactant_and_ligand": {"Cu(Me-amd)*": [{"step": "Cu(Me-amd)* → Cu* + Me-amd*", "values": "as above"}, {"step": "Cu(Me-amd)* + H* → Cu* + HMe-amd*", "note": "Its top is the highest of several saddles.", "rev-vdW-DF2": [0.05, 0.77, 6.0, 7.3, 8.3], "r²SCAN+rVV10": [0.33, 0.94, 4.1, 5.8, 7.0], "optB88-vdW": [0.02, 0.79, 5.6, 7.1, 8.1], "RPBE": [-0.3, 0.68, 6.8, 8.1, 8.9], "bonds_at_the_saddle": "Cu–N 1.99 Å, N–H 1.57 Å", "log10_prefactor": 14.1}, {"step": "Cu(Me-amd)* → Cu(CH3NC(CH3)NCH2)* + H*", "rev-vdW-DF2": [0.6, 1.01, 4.5, 6.0, 7.2], "r²SCAN+rVV10": [0.45, 1.03, 4.3, 5.9, 7.1], "optB88-vdW": [0.71, 1.06, 3.9, 5.6, 6.8], "RPBE": [0.49, 1.03, 4.2, 5.8, 7.0], "bonds_at_the_saddle": "C–H 1.79 Å", "log10_prefactor": 14.9}, {"step": "Cu(Me-amd)* → Cu(Me-amd)(g)", "rev-vdW-DF2": [3.0, 3.0, -11.6, -6.2, -2.5], "r²SCAN+rVV10": [3.62, 3.62, -18.2, -11.6, -7.1], "optB88-vdW": [3.09, 3.09, -12.6, -7.0, -3.2], "RPBE": [1.47, 1.47, 4.7, 7.2, 9.0], "log10_prefactor": 20.2}], "NH3*": [{"step": "NH3* → NH3(g)", "rev-vdW-DF2": [0.68, 0.68, 8.7, 9.7, 10.4], "r²SCAN+rVV10": [0.82, 0.82, 7.1, 8.4, 9.3], "optB88-vdW": [0.68, 0.68, 8.6, 9.6, 10.3], "RPBE": [0.22, 0.22, 13.0, 13.1, 13.1], "log10_prefactor": 15.6}, {"step": "NH3* + N* → NH2* + NH*", "rev-vdW-DF2": [-0.7, 0.43, 8.9, 9.4, 9.7], "r²SCAN+rVV10": [-0.82, 0.46, 8.5, 9.1, 9.5], "optB88-vdW": [-0.7, 0.44, 8.8, 9.3, 9.7], "RPBE": [-0.56, 0.49, 8.2, 8.8, 9.3], "bonds_at_the_saddle": "N–H 1.20 Å, N–H 1.45 Å", "log10_prefactor": 13.2}, {"step": "NH3* + NH* → 2 NH2*", "rev-vdW-DF2": [0.13, 0.75, 5.5, 6.6, 7.4], "r²SCAN+rVV10": [0.07, 0.78, 5.3, 6.4, 7.3], "optB88-vdW": [0.12, 0.77, 5.4, 6.5, 7.3], "RPBE": [0.19, 0.79, 5.1, 6.3, 7.1], "bonds_at_the_saddle": "N–H 1.21 Å, N–H 1.40 Å", "log10_prefactor": 13.3}, {"step": "NH3* → NH2* + H*", "rev-vdW-DF2": [0.54, 1.65, -2.7, -0.1, 1.8], "r²SCAN+rVV10": [0.36, 1.64, -2.7, 0.0, 1.9], "optB88-vdW": [0.57, 1.69, -3.2, -0.4, 1.5], "RPBE": [0.71, 1.77, -4.1, -1.2, 0.9], "bonds_at_the_saddle": "N–H 1.67 Å", "log10_prefactor": 14.4}], "H2*": [{"step": "H2* → H2(g)", "rev-vdW-DF2": [0.04, 0.04, 11.2, 11.1, 11.0], "r²SCAN+rVV10": [0.05, 0.05, 11.1, 11.1, 11.0], "optB88-vdW": [0.05, 0.05, 11.1, 11.0, 11.0], "RPBE": [-0.02, 0.0, 11.9, 11.6, 11.5], "log10_prefactor": 11.4}, {"step": "H2* → 2 H*", "values": "as above"}], "Me-amd*": [{"step": "Me-amd* + NH3* → HMe-amd* + NH2*", "rev-vdW-DF2": [0.52, 0.74, 3.7, 5.0, 5.9], "r²SCAN+rVV10": [0.55, 0.76, 3.5, 4.8, 5.7], "optB88-vdW": [0.52, 0.73, 3.8, 5.1, 6.0], "RPBE": [0.45, 0.93, 1.8, 3.4, 4.5], "bonds_at_the_saddle": "N–H 1.72 Å, N–H 1.08 Å", "log10_prefactor": 11.5}, {"step": "Me-amd* → CH3NC(CH3)NCH2* + H*", "rev-vdW-DF2": [0.62, 1.21, 1.4, 3.4, 4.8], "r²SCAN+rVV10": [0.46, 1.18, 1.7, 3.6, 5.0], "optB88-vdW": [0.7, 1.29, 0.6, 2.7, 4.2], "RPBE": [0.85, 1.39, -0.5, 1.8, 3.4], "bonds_at_the_saddle": "C–H 1.85 Å", "log10_prefactor": 14.0}]}, "the_precursor_alone": {"about": "One dose and purge of the precursor on the clean face at 400 °C, in rev-vdW-DF2's simulation.", "gases_given_off_less_taken_up_per_nm2": {"CH3NC(CH3)NCH2(g)": 120000, "[Cu(Me-amd)]2(g)": -120000, "HMe-amd(g)": 120000, "H2(g)": 2400, "CH3CHNCH3(g)": 78, "HCN(g)": 76, "CH3NCCH2(g)": 0.046}, "left_on_each_nm2": {"CN*": 2.0}, "one_of_its_routes": "[Cu(Me-amd)]2(g) → 2 Cu(s) + HMe-amd(g) + CH3NC(CH3)NCH2(g)", "steps": [{"step": "[Cu(Me-amd)]2(g) → 2 Cu(Me-amd)*", "values": "as above"}, {"step": "Cu(Me-amd)* → Cu* + Me-amd*", "times": "2", "values": "as above"}, {"step": "Me-amd* → CH3NC(CH3)NCH2* + H*", "values": "as above"}, {"step": "Me-amd* + H* → HMe-amd*", "values": "as above"}, {"step": "HMe-amd* → HMe-amd(g)", "values": "as above"}, {"step": "CH3NC(CH3)NCH2* → CH3NC(CH3)NCH2(g)", "rev-vdW-DF2": [1.54, 1.54, 2.7, 5.4, 7.3], "r²SCAN+rVV10": [2.03, 2.03, -2.5, 1.1, 3.6], "optB88-vdW": [1.55, 1.55, 2.6, 5.3, 7.2], "RPBE": [0.09, 0.09, 13.0, 13.1, 13.1], "log10_prefactor": 19.0}, {"step": "Cu* → Cu(s)", "times": "2", "values": "as above"}]}, "by_thermodynamics": {"about": "Each reactant's most favourable overall reaction by itself or with the film, whatever its rate, among the calculated solids and this network's gases, by rev-vdW-DF2's free energy at 300 °C.", "[Cu(Me-amd)]2": {"reaction": "[Cu(Me-amd)]2(g) → 2 Cu(s) + 7/2 C(s) + 2 N2(g) + 9/2 CH4(g)", "electronic energy, and free energy at 200, 300 and 400 °C with each gas at 1 bar, in eV": {"rev-vdW-DF2": [-3.66, -7.67, -8.4, -9.12], "r²SCAN+rVV10": [-4.01, -8.01, -8.75, -9.47], "optB88-vdW": [-3.77, -7.77, -8.5, -9.22], "RPBE": [-4.33, -8.33, -9.06, -9.79]}, "agreement": "The functionals agree on the sign at 300 °C, where they differ by up to 0.66 eV, or 8% of its mean size."}, "NH3": {"reaction": "NH3(g) → 3/2 H2(g) + 1/2 N2(g)", "electronic energy, and free energy at 200, 300 and 400 °C with each gas at 1 bar, in eV": {"rev-vdW-DF2": [0.84, -0.01, -0.12, -0.24], "r²SCAN+rVV10": [0.99, 0.14, 0.03, -0.09], "optB88-vdW": [0.77, -0.08, -0.19, -0.31], "RPBE": [0.8, -0.05, -0.16, -0.28]}, "agreement": "The functionals disagree on the sign at 300 °C, where they differ by up to 0.22 eV, or 176% of its mean size."}, "H2": "none"}, "decomposition_in_the_gas": {"method": "Single points in Gaussian bases in our DFT code, on PBE0-D3(BJ) structures, for the single steps that a search with the learned potential OrbMol-v2 found likeliest. Saddles have transition-state theory's rates, and bonds that break without one a ceiling, from rejoining at every collision. The rates are for 10 Pa of the vapour in 100 Pa of N2, and are forward ones alone, so less is lost where the products rejoin. Surfaces, chains and routes of several steps aren't counted, and can be far faster. Against 5 measured rates of silanes' and aluminium alkyls' eliminations at high pressure, the rates were off by a mean factor of 18.1 in ωB97M-V, 19.8 in PBE0-D3(BJ) and 86.0 in r²SCAN-D4. As free-energy barriers, in ωB97M-V, 8 differences between them of over 0.2 eV (0.68 on average) were 29% off, and 100% had the right sign. So ωB97M-V missed our pass mark (tenfold, with differences under 50% off and 85% right in sign). No transition metal's rate was checked, nor the slowing at low pressure. These rates aren't in the simulation.", "[Cu(Me-amd)]2": {"fastest_at_400_°C": "Cu(Me-amd) → CuH + CH3NC(CH3)NCH2", "doubts": ["These are the rates of the route through single Cu(Me-amd) alone, and neither the vapour's rate nor a ceiling on it: at 300 °C it's mostly oligomers, which may decompose far faster by themselves."], "log10 of the calculated channels' forward rate per second at 200, 300 and 400 °C": {"ωB97M-V": [-14.0, -7.5, -3.3], "PBE0-D3(BJ)": [-16.1, -9.0, -4.3], "r²SCAN-D4": [-18.1, -10.8, -6.0], "ωB97M(2)": [-18.1, -10.6, -5.7], "CCSD(T)": [-17.8, -10.3, -5.5]}, "notes_on_the_results": {"doubts": ["The splitting of Cu2(Me-amd)2 isn't counted as decomposition. In ωB97M-V, under 0.1% of the formula units in 10 Pa are single Cu(Me-amd) at 100 °C, and under 0.1% at 400 °C. The total lacks their reactions with each other, and the oligomers' own channels."]}}, "NH3": {"fastest_at_400_°C": "NH3 → NH2 + H", "log10 of a ceiling on the calculated channels' forward rate per second at 200, 300 and 400 °C": {"ωB97M-V": [-38.2, -29.6, -23.6], "PBE0-D3(BJ)": [-36.8, -28.6, -22.7], "r²SCAN-D4": [-36.3, -28.1, -22.3], "ωB97M(2)": [-38.4, -29.8, -23.8], "CCSD(T)": [-37.9, -29.4, -23.5]}}, "H2": {"fastest_at_400_°C": "H2 → 2 H", "log10 of a ceiling on the calculated channels' forward rate per second at 200, 300 and 400 °C": {"ωB97M-V": [-39.8, -31.6, -25.8], "PBE0-D3(BJ)": [-38.0, -30.1, -24.5], "r²SCAN-D4": [-39.4, -31.3, -25.6], "ωB97M(2)": [-39.8, -31.6, -25.8], "CCSD(T)": [-40.2, -31.9, -26.1]}}}}, "simulated_growth": {"about": "Simulated every 25 °C. Growth is the metal's atoms a nm² in the last cycle, and counts from 0.15. It's unlimited, as in chemical vapour deposition, if it's over 30 or if a dose of the precursor by itself still deposits over a quarter as much after 200 to 1,900 s of it, on the shared steps, which lack any traps or routes that this cycle's add. That deposit may then still be changing, by tenfold or more. What one reactant deposits otherwise is named at about that share, and etching is a net loss of the metal. Such rates assume an endless supply of gas. Self-limited growth needn't be saturated, since the cycle may clear the residues that stop a reactant by itself. A window is where growth is self-limited, the metal's share of the deposit is within 9 at.% of the film's, the precursor doesn't go on depositing with its residues, and no foreign solid is named. One is named only if it's favoured at the end of every dose (in unlimited growth, of the precursor's), among the elements and the incomplete set of compounds, nearly all binary, that were calculated. The face also has to hold over one atom a nm² of each of its foreign elements, even if only in whole ligands, so a solid may be favoured within a window too. Of several, the one that gains most for each of its atoms is named, though another may be more stable. Wherever growth passed those tests as self-limited, up to five cycles were also run with the precursor's dose 100 times as long, and likewise with that of any co-reactant with Al or Zn. The precursor's part of a deposit is its metal, and that co-reactant's is all the rest. Unless that part was then under 4.5 atoms a nm², or under 7.5 times the usual growth, whole runs followed with the dose 10 and 100 times as long, and one that swings gives its mean. A rise from one length to the next is steep if each usual dose's length adds over 0.15 atoms a nm², and over a quarter of the usual growth. Growth doesn't count as self-limited where that part passes 45 atoms a nm² (80 for the precursor on a metal, with a co-reactant of Si or B, or with one of Al or Zn where the precursor alone deposits under 0.15) with or after a steep rise, even if it then levels off. Where the hundredfold dose gave under 45, but over 13.5 and over 22.5 times the usual growth, a dose 1,000 times as long was run too, which counts only if its own rise is steep. All those runs start from the clean face, which a longer dose can poison sooner, so a rise can be missed. The amounts are given up to 400 °C, and not for the further runs. All four functionals put every checked deposition from a halide, a carbonyl or RuO4 too far uphill, by about half of its enthalpy's mean size, so a lack of growth, or etching, may be false even where they agree.", "doubt": "As the precursor lands, a ligand already lets go of much of its hold on the metal, so its binding includes that, and its first barriers aren't those of the whole molecule. Whether a search finds such a form is partly chance, and can make similar precursors' binding differ by over 2 eV. The precursor's carbon has no sink in the model's main runs, so any that stays shuts the face, and limits the growth by assumption. A lack of deposition by the precursor alone, or a window's upper end, is therefore no sign that it's stable. In the other limit, if its carbon can also become graphite with no barrier, which may be too easy, the precursor alone first goes on depositing at 125 °C in rev-vdW-DF2. Only bare C atoms and chains become graphite, so any other fragments can jam the face, and delay that by over 100 K.", "rev-vdW-DF2": {"outcomes": {"50 to 100 °C": "self-limited growth", "125 °C": "growth; the deposit rises steeply with a longer dose of [Cu(Me-amd)]2, to several layers", "150 to 375 °C": "unlimited growth", "400 to 525 °C": "unlimited growth, with solid C favoured", "550 to 650 °C": "unlimited growth"}, "°C": [100, 150, 200, 250, 300, 350, 400], "Cu in a cycle": [3.2, 14, 220, 3300, 27000, 120000, 240000], "Cu from the precursor alone, with no sink for its carbon": [0.11, 6.2, 170, 2400, 23000, 120000, 240000], "Cu from the precursor alone, if its residues can form solids, and its carbon graphite, with no barrier": [0.11, 6.2, 170, 2400, 23000, 120000, 240000], "atoms a nm² in a cycle with longer doses of [Cu(Me-amd)]2": {"100 °C": {"times as long": [1, 10, 100], "Cu": [3.2, 6.3, 37]}, "125 °C": {"times as long": [1, 10, 100], "Cu": [5.1, 27, 240]}}, "C left in broken ligands by its first dose": [0.28, 2.1, 1.2, 0.32, 0.34, 1.1, 2.0]}, "r²SCAN+rVV10": {"outcomes": {"50 to 75 °C": "self-limited growth", "100 to 350 °C": "unlimited growth", "375 to 650 °C": "unlimited growth, with solid C favoured"}, "°C": [100, 150, 200, 250, 300, 350, 400], "Cu in a cycle": [2.6, 34, 320, 5900, 40000, 170000, 240000], "Cu from the precursor alone, with no sink for its carbon": [1.7, 37, 81, 1800, 33000, 170000, 240000], "Cu from the precursor alone, if its residues can form solids, and its carbon graphite, with no barrier": [1.7, 37, 81, 1800, 33000, 170000, 240000], "C left in broken ligands by its first dose": [0.32, 1.7, 4.7, 1.5, 1.5, 2.0, 4.1]}, "optB88-vdW": {"outcomes": {"50 to 75 °C": "no growth of Cu, with solid Cu3N (which is unstable to its elements at 300 °C, and so stands for an impure film) favoured", "100 °C": "unlimited growth, with solid Cu3N (which is unstable to its elements at 300 °C, and so stands for an impure film) favoured", "125 to 400 °C": "unlimited growth", "425 to 500 °C": "unlimited growth, with solid C favoured", "525 to 650 °C": "unlimited growth"}, "°C": [100, 150, 200, 250, 300, 350, 400], "Cu in a cycle": [0.47, 3.8, 34, 600, 5900, 37000, 170000], "Cu from the precursor alone, with no sink for its carbon": [0.13, 1.8, 30, 490, 5600, 36000, 160000], "Cu from the precursor alone, if its residues can form solids, and its carbon graphite, with no barrier": [0.13, 1.8, 30, 490, 5600, 36000, 160000], "earlier_cycles_that_did_grow_where_the_last_doesn't,_if_ten_or_more": {"50 °C": 20, "75 °C": 40}, "C left in broken ligands by its first dose": [0, 0.39, 0.29, 0.1, 0.036, 0.19, 0.43], "at_75_°C_where_the_cycles_give_no_growth": {"left_on_each_nm2": {"NH*": 4.9, "Me-amd*": 3.4, "N*": 0.82}, "most_limiting_step": "Me-amd* → CH3NC(CH3)NCH2* + H*, in the dose and purge of NH3. Its barrier on the bare face is 1.29 eV. Made ten times faster both ways, it raises the growth a few cycles later from 0.11 to 0.43, the most of 8 tried that pile up no residue. Over the last 20 of 200 more cycles the mean growth is 0.42 with that haste, and 0.1 without."}}, "RPBE": {"outcomes": {"50 to 400 °C": "no growth of Cu", "425 to 650 °C": "unlimited growth"}, "°C": [100, 150, 200, 250, 300, 350, 400], "Cu in a cycle": [0, 0, 0, 0, 0, 0.012, 0.12], "Cu from the precursor alone, with no sink for its carbon": [0, 0, 0, 0, 0, 0.012, 0.12], "Cu from the precursor alone, if its residues can form solids, and its carbon graphite, with no barrier": [0, 0, 0, 0, 0, 0.012, 0.12], "C left in broken ligands by its first dose": [0, 0, 0, 0, 0, 0, 0], "at_400_°C_where_the_cycles_give_no_growth": {"left_on_each_nm2": {}, "most_limiting_step": "Cu(Me-amd)(g) → Cu(Me-amd)*, in the dose and purge of [Cu(Me-amd)]2. Its barrier on the bare face is 0.00 eV. Made ten times faster both ways, it raises the growth a few cycles later from 0.12 to 0.35, the most of 7 tried that pile up no residue. Over the last 20 of 200 more cycles the mean growth is 0.35 with that haste, and 0.12 without."}}, "rev-vdW-DF2, if every adsorbate crowds every other": {"50 °C": "no growth of Cu", "75 to 125 °C": "self-limited growth", "150 to 375 °C": "unlimited growth", "400 to 525 °C": "unlimited growth, with solid C favoured", "550 to 650 °C": "unlimited growth"}}, "one_simulated_cycle": {"about": "Cycle 100 of rev-vdW-DF2's simulation at 100 °C, on each nm². Only the largest amounts are given.", "doses": [{"dose": "[Cu(Me-amd)]2", "gases_given_off_less_taken_up": {"[Cu(Me-amd)]2(g)": -1.6, "HMe-amd(g)": 0.37, "CH3NC(CH3)NCH2(g)": 0.2}, "left_after_its_purge": {"NH*": 4.2, "Me-amd*": 2.6}}, {"dose": "NH3", "gases_given_off_less_taken_up": {"HMe-amd(g)": 0.67, "NH3(g)": -0.14, "CH3NC(CH3)NCH2(g)": 0.025}, "left_after_its_purge": {"NH*": 4.4, "Me-amd*": 1.8, "CH3NC(CH3)NC*": 0.17}}, {"dose": "H2", "gases_given_off_less_taken_up": {"HMe-amd(g)": 1.9, "H2(g)": -1.4, "NH3(g)": 0.14}, "left_after_its_purge": {"NH*": 4.2}}]}, "simulated_window_up_to_400_°C": {"rev-vdW-DF2": "50 to 100 °C", "r²SCAN+rVV10": "50 to 75 °C", "optB88-vdW": "none", "RPBE": "none", "agreement": "The functionals disagree on whether there is one.", "rev-vdW-DF2, if every adsorbate crowds every other": "75 to 125 °C", "what the precursor's own deposition leaves of each window if its carbon can also become graphite with no barrier": {"rev-vdW-DF2": "50 to 100 °C", "r²SCAN+rVV10": "50 to 75 °C"}}}